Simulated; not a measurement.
{"formula": "Ta3S5", "space_group": "P1", "property": "Seebeck coefficient against doping and temperature", "of": {"carriers": "holes"}, "method": {"name": "Boltzmann equation at a constant relaxation time, on HSE06's bands with spin–orbit coupling, as our own script fitted them to its levels and r²SCAN's", "program": "The DFT code and BoltzTraP2 26.3.1", "known_error": "In our tests on five undoped semimetals at 300 K, it had the wrong sign in two, and missed the measured coefficients by 8 to 79 μV/K, while it gave another, Fe₂VAl, a false gap of about 1 eV. In later tests with the DFT code on ScAs and WSi₂, whose bands overlap by over 1 eV, it had the right signs, and missed their small coefficients by up to 7 μV/K. Our only test on a doped crystal whose bands overlap by over 0.1 eV in r²SCAN was Cu₃SbSe₄, which is really a semiconductor, and there it missed measured coefficients by up to 370 μV/K."}, "notes": ["BoltzTraP2 interpolated the bands from 543 k-points that symmetry leaves distinct, and misses further points near the edges by about 3 meV.", "Each mass is that of one parabolic band with as many holes and the same conductivity or Seebeck coefficient. Those are of the holes alone, and count the undoped crystal's own among them.", "The values without an axis are for grains of all orientations side by side. In so low a symmetry the axes are the conductivity's principal ones, which are found anew at each doping and temperature.", "While one sign of carrier conducts, the coefficient depends on how the relaxation time changes with energy, and not on its length. The second set of values has scattering in proportion to the density of states, which in doped crystals missed measurements by more, nearly always falling short, and sometimes had the wrong sign. Among undoped semimetals it had the measured sign in CoSi, NbP, NbAs, TaAs and ScAs, but on r²SCAN's bands not in Fe₂VAl.", "Doping only moves the Fermi level in the static crystal's bands, which is crude at 10²¹ per cm³. Phonon drag and polarons are left out, and whether the crystal can be so doped or so heated isn't calculated."], "caution": "Some of these results are doubtful; see the notes after them.", "values": {"net_doping_per_cm3": [1e+18, 1e+19, 1e+20, 1e+21], "seebeck_coefficient_microvolt_per_K": {"300 K": [4, 19, 70, 26], "600 K": [11, 18, 73, 51], "900 K": [29, 33, 65, 72]}, "seebeck_coefficient_with_scattering_by_density_of_states_microvolt_per_K": {"300 K": [19, 22, 34, 2], "600 K": [39, 40, 47, 5], "900 K": [49, 49, 51, 12]}, "seebeck_coefficient_by_axis_microvolt_per_K": {"best conducting": {"300 K": [22, 37, 74, 30], "600 K": [24, 32, 87, 59], "900 K": [43, 47, 82, 84]}, "second": {"300 K": [-25, -9, 78, 22], "600 K": [-2, 6, 69, 42], "900 K": [24, 27, 59, 61]}, "third": {"300 K": [9, 20, 53, 20], "600 K": [1, 7, 50, 37], "900 K": [4, 7, 34, 49]}}, "conductivity_over_relaxation_time_1e18_per_ohm_m_s": {"300 K": [3.7, 3.7, 6.5, 36], "600 K": [6.5, 6.5, 7.9, 35], "900 K": [9.8, 9.8, 11, 33]}, "conductivity_over_relaxation_time_by_axis_1e18_per_ohm_m_s": {"best conducting": {"300 K": [4.7, 4.9, 9.3, 61], "600 K": [8.7, 8.8, 11, 59], "900 K": [14, 14, 16, 57]}, "second": {"300 K": [3.4, 3.3, 5.6, 31], "600 K": [6.2, 6.2, 7.3, 30], "900 K": [9.2, 9.2, 10, 28]}, "third": {"300 K": [2.9, 3.0, 4.7, 16], "600 K": [4.5, 4.6, 5.3, 16], "900 K": [6.2, 6.2, 6.6, 15]}}, "undoped_seebeck_coefficient_microvolt_per_K": {"300 K": 3, "600 K": 10, "900 K": 29}, "undoped_seebeck_coefficient_with_scattering_by_density_of_states_microvolt_per_K": {"300 K": 19, "600 K": 39, "900 K": 49}, "undoped_seebeck_coefficient_by_axis_microvolt_per_K": {"best conducting": {"300 K": 21, "600 K": 23, "900 K": 43}, "second": {"300 K": -26, "600 K": -2, "900 K": 24}, "third": {"300 K": 8, "600 K": 1, "900 K": 4}}, "undoped_conductivity_over_relaxation_time_1e18_per_ohm_m_s": {"300 K": 3.7, "600 K": 6.5, "900 K": 9.8}, "undoped_conductivity_over_relaxation_time_by_axis_1e18_per_ohm_m_s": {"best conducting": {"300 K": 4.7, "600 K": 8.7, "900 K": 14}, "second": {"300 K": 3.4, "600 K": 6.2, "900 K": 9.2}, "third": {"300 K": 2.9, "600 K": 4.5, "900 K": 6.2}}, "undoped_carriers_of_each_sign_per_cm3": {"300 K": 2.7e+19, "600 K": 6.4e+19, "900 K": 1.2e+20}, "fermi_level_below_the_valence_band_top_eV": {"300 K": [0.1, 0.11, 0.18, 0.47], "600 K": [0.11, 0.12, 0.17, 0.46], "900 K": [0.13, 0.13, 0.17, 0.44]}, "conductivity_mass_in_electron_masses": {"300 K": [0.36, 0.36, 0.45, 0.78], "600 K": [0.47, 0.47, 0.52, 0.81], "900 K": [0.57, 0.57, 0.6, 0.85]}, "seebeck_mass_in_electron_masses": {"300 K": [0.45, 0.47, 0.62, 0.87], "600 K": [0.59, 0.6, 0.64, 0.86], "900 K": [0.68, 0.68, 0.7, 0.85]}, "highest_power_factor_over_relaxation_time_1e10_W_per_m_K2_s": {"300 K": 3.4, "600 K": 10, "900 K": 18}, "doping_at_that_power_factor_per_cm3": {"300 K": 1e+20, "600 K": 5e+20, "900 K": 7e+20}, "seebeck_coefficient_at_that_power_factor_microvolt_per_K": {"300 K": 64, "600 K": 70, "900 K": 82}, "overlap_of_these_bands_eV": 0.14}, "structure": {"cell": {"a": 5.796, "b": 7.132, "c": 7.891, "alpha": 108.34, "beta": 97.19, "gamma": 105.59}, "sites": [["Ta", "1a", 0, 0, 0], ["Ta", "1a", 0.0739, 0.3143, 0.78], ["Ta", "1a", 0.1974, 0.3949, 0.3997], ["Ta", "1a", 0.4051, 0.7927, 0.7963], ["Ta", "1a", 0.5998, 0.1948, 0.1924], ["Ta", "1a", 0.8027, 0.5905, 0.5953], ["S", "1a", 0.0356, 0.6508, 0.91], ["S", "1a", 0.1034, 0.9507, 0.6907], ["S", "1a", 0.2348, 0.0425, 0.2973], ["S", "1a", 0.303, 0.3566, 0.093], ["S", "1a", 0.451, 0.4371, 0.7016], ["S", "1a", 0.5007, 0.7469, 0.4939], ["S", "1a", 0.6341, 0.8428, 0.0991], ["S", "1a", 0.7022, 0.1538, 0.8893], ["S", "1a", 0.8192, 0.2231, 0.4875], ["S", "1a", 0.9029, 0.5516, 0.2956]], "relaxed_in": "r²SCAN", "starting_structure": "a guess, made by putting other elements into another crystal's structure, and relaxing or resizing it with learned potentials"}, "ground_state": {"method": "r²SCAN", "program": "dft", "energy_above_hull_meV_per_atom": 0, "magnetic_order": "none"}, "notes_on_the_results": {"notes": ["The bands are r²SCAN's, corrected by a fit to HSE06's own levels at 52 k-points. Near the edges the fit misses a point that is left out of it by about 16 meV, on average.", "The bands have an overlap of 0.14 eV, against an overlap of 0.13 eV in r²SCAN with spin–orbit coupling. A narrow gap or an overlap can change much with the method, and these results with it. HSE06 was made self-consistent on a thin k-mesh, which can widen a narrow gap by about 0.05 eV.", "Within 0.3 eV of their top, the valence bands have maxima at a point near k = (0.06, 0.32, −0.38) (2 valleys, with one spin). Here k is in the reciprocal axes of the conventional cell. Near the conduction band's bottom the fit misses one of HSE06's own levels by 36 meV. Valleys with a barrier of under 15 meV between them count as one. Where the coupling parts the spins, a valley that is named for a point may lie beside it.", "If the real crystal has a gap, even HSE06 may leave it too narrow or closed, since the structure was relaxed without one, which can move the bonds that set it.", "The undoped crystal's own electrons and holes change the coefficient by 10 μV/K or more up to 10²⁰ per cm³ at 300 K, up to 10²⁰ at 600 K and up to 10²⁰ at 900 K, and the second set's often at heavier doping and lower temperature too. Those values hang on the overlap, and on giving electrons and holes the same relaxation time.", "The undoped values hang on the overlap, and the coefficient above all on the assumption that electrons and holes have the same relaxation time.", "The highest power factor is sought among the dopings of 10¹⁷ to 10²¹ per cm³ that give the coefficient the carriers' own sign, and leave the Fermi level within 0.5 eV of the overlap. At 300, 600 and 900 K its coefficient is under 100 μV/K in size, so the carriers' own conduction of heat would leave a poor thermoelectric.", "The remaining notes are on the crystal's structure and ground state.", "The ground state's bands, in r²SCAN, touch or overlap only slightly, and that functional can close a real gap."]}, "run_times": {"this_property": ["r²SCAN+SOC single point with band energies, 10 runs (16 atoms, 210 k-points): from 89 s (bands at 14 k-points) to 4.1 min (bands at 89 k-points) on 16 vCPUs (AMD EPYC), summing to 22 min.", "Gaussian-process model of a hybrid's correction to the bands, 4 runs: 3 to 4 s each on 4 vCPUs (AMD EPYC), summing to 14 s.", "HSE06+SOC single point with band energies, 3 runs (16 atoms, 18 k-points, light settings): from 5.5 min (bands at 12 k-points) to 8.0 min (bands at 18 k-points) on 16 vCPUs (AMD EPYC), summing to 19 min.", "BoltzTraP2, band interpolation and Boltzmann transport (16 atoms, 18 bands, 543 irreducible k-points): 7 s on 4 vCPUs (AMD EPYC).", "BoltzTraP2, band interpolation and search for valleys (16 atoms, 18 bands, 543 irreducible k-points): 5 s on 4 vCPUs (AMD EPYC).", "Together these used 11 vCPU-hours."]}}